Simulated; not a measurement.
{"series": "Responses to fields and strains: Al0.67Sc0.33N with 8 B on cation sites, in a cell of 48 formula units, as a film", "what_changes": "the strain", "about": "These values are gathered from the members' own records, and the series may have further members that aren't given here. A pair of members is compared in the methods that have both. The methods disagree on it if two put it in opposite orders, each by more than any stated margin, and it's otherwise too close to tell if one is within that margin. Signs are counted likewise. A percentage is null where the mean size is within the margin. Agreement between methods doesn't show that they're right.", "quantities": [{"quantity": "the wurtzite phase's static permittivity along c", "methods_and_checks": ["DFT, for one domain at 0 K, from structures that the learned potential PET-MAD proposed. Each functional has its own relaxations. Against measurements, the static permittivity of stress-free cells in r²SCAN+rVV10 had errors of −35 to +15% (9 values) in AlN and its alloys."], "members": [{"member": "-3%", "r²SCAN+rVV10": 15.5, "r²SCAN": 15.85, "PBEsol": 16.63, "LDA": 15.8}, {"member": "-2%", "r²SCAN+rVV10": 15.5, "r²SCAN": 15.66, "PBEsol": 16.77, "LDA": 16.19}, {"member": "-1%", "r²SCAN+rVV10": 15.86, "r²SCAN": 15.96, "PBEsol": 17.2, "LDA": 16.8}, {"member": "0%", "r²SCAN+rVV10": 16.51, "r²SCAN": 16.55, "PBEsol": 18.04, "LDA": 17.74}, {"member": "1%", "r²SCAN+rVV10": 17.23, "r²SCAN": 17.12, "PBEsol": 19.28, "LDA": 19.05}, {"member": "2%", "r²SCAN+rVV10": 18.02, "r²SCAN": 17.97, "PBEsol": 20.28, "LDA": 19.86}, {"member": "3%", "r²SCAN+rVV10": 18.56, "r²SCAN": 18.61, "PBEsol": 20.83, "LDA": 20.31}], "agreement": {"margin": 0.05, "all methods": {"on_each_member's_sign": {"agree": 7, "disagree": 0}, "on_each_pair's_order": {"agree": 20, "disagree": 1}}, "r²SCAN against r²SCAN+rVV10": {"on_each_member's_sign": {"agree": 7, "disagree": 0}, "on_each_pair's_order": {"agree": 20, "disagree": 0, "too_close_to_tell": 1}, "mean_difference": 0.0771, "mean_absolute_difference_as_percent_of_the_mean_size": 0.7, "mean_absolute_difference_in_changes_between_members_as_percent_of_their_mean_size": 11.9}, "PBEsol against r²SCAN+rVV10": {"on_each_member's_sign": {"agree": 7, "disagree": 0}, "on_each_pair's_order": {"agree": 20, "disagree": 0, "too_close_to_tell": 1}, "mean_difference": 1.69, "mean_absolute_difference_as_percent_of_the_mean_size": 10.1, "mean_absolute_difference_in_changes_between_members_as_percent_of_their_mean_size": 39.2}, "LDA against r²SCAN+rVV10": {"on_each_member's_sign": {"agree": 7, "disagree": 0}, "on_each_pair's_order": {"agree": 20, "disagree": 0, "too_close_to_tell": 1}, "mean_difference": 1.22, "mean_absolute_difference_as_percent_of_the_mean_size": 7.3, "mean_absolute_difference_in_changes_between_members_as_percent_of_their_mean_size": 49.3}}}, {"quantity": "the wurtzite phase's e33, in C/m²", "methods_and_checks": ["DFT, for one domain at 0 K, from structures that the learned potential PET-MAD proposed. Each functional has its own relaxations. Against measurements, the constants e of stress-free cells in r²SCAN+rVV10 had errors of −13 to +24% (14 values) in AlN and its alloys."], "members": [{"member": "-3%", "r²SCAN+rVV10": 1.37, "r²SCAN": 1.17, "PBEsol": 1.48, "LDA": 1.72}, {"member": "-2%", "r²SCAN+rVV10": 1.77, "r²SCAN": 1.62, "PBEsol": 1.92, "LDA": 2.13}, {"member": "-1%", "r²SCAN+rVV10": 2.13, "r²SCAN": 2.0, "PBEsol": 2.31, "LDA": 2.51}, {"member": "0%", "r²SCAN+rVV10": 2.5, "r²SCAN": 2.38, "PBEsol": 2.71, "LDA": 2.88}, {"member": "1%", "r²SCAN+rVV10": 2.66, "r²SCAN": 2.53, "PBEsol": 2.92, "LDA": 3.11}, {"member": "2%", "r²SCAN+rVV10": 2.92, "r²SCAN": 2.8, "PBEsol": 3.16, "LDA": 3.24}, {"member": "3%", "r²SCAN+rVV10": 3.09, "r²SCAN": 3.03, "PBEsol": 3.19, "LDA": 3.18}], "agreement": {"margin": 0.015, "all methods": {"on_each_member's_sign": {"agree": 7, "disagree": 0}, "on_each_pair's_order": {"agree": 20, "disagree": 1}}, "r²SCAN against r²SCAN+rVV10": {"on_each_member's_sign": {"agree": 7, "disagree": 0}, "on_each_pair's_order": {"agree": 21, "disagree": 0}, "mean_difference": -0.13, "mean_absolute_difference_as_percent_of_the_mean_size": 5.5, "mean_absolute_difference_in_changes_between_members_as_percent_of_their_mean_size": 6.1}, "PBEsol against r²SCAN+rVV10": {"on_each_member's_sign": {"agree": 7, "disagree": 0}, "on_each_pair's_order": {"agree": 21, "disagree": 0}, "mean_difference": 0.179, "mean_absolute_difference_as_percent_of_the_mean_size": 7.6, "mean_absolute_difference_in_changes_between_members_as_percent_of_their_mean_size": 10.0}, "LDA against r²SCAN+rVV10": {"on_each_member's_sign": {"agree": 7, "disagree": 0}, "on_each_pair's_order": {"agree": 20, "disagree": 1}, "mean_difference": 0.333, "mean_absolute_difference_as_percent_of_the_mean_size": 14.2, "mean_absolute_difference_in_changes_between_members_as_percent_of_their_mean_size": 15.4}}}, {"quantity": "the wurtzite phase's d33 with its plane clamped, in pm/V", "methods_and_checks": ["DFT, for one domain at 0 K, from structures that the learned potential PET-MAD proposed. Each functional has its own relaxations. Against measurements, the constants d of stress-free cells in r²SCAN+rVV10 had errors of −22 to +28% (9 values) in AlN and its alloys."], "members": [{"member": "-3%", "r²SCAN+rVV10": 5.17, "r²SCAN": 4.49, "PBEsol": 6.05, "LDA": 6.71}, {"member": "-2%", "r²SCAN+rVV10": 7.13, "r²SCAN": 6.56, "PBEsol": 8.57, "LDA": 9.16}, {"member": "-1%", "r²SCAN+rVV10": 9.41, "r²SCAN": 8.79, "PBEsol": 11.26, "LDA": 11.91}, {"member": "0%", "r²SCAN+rVV10": 12.18, "r²SCAN": 11.5, "PBEsol": 14.79, "LDA": 15.41}, {"member": "1%", "r²SCAN+rVV10": 14.4, "r²SCAN": 13.5, "PBEsol": 18.06, "LDA": 18.56}, {"member": "2%", "r²SCAN+rVV10": 17.12, "r²SCAN": 16.32, "PBEsol": 20.86, "LDA": 20.22}, {"member": "3%", "r²SCAN+rVV10": 19.26, "r²SCAN": 19.08, "PBEsol": 21.34, "LDA": 20.17}], "agreement": {"margin": 0.05, "all methods": {"on_each_member's_sign": {"agree": 7, "disagree": 0}, "on_each_pair's_order": {"agree": 20, "disagree": 0, "too_close_to_tell": 1}}, "r²SCAN against r²SCAN+rVV10": {"on_each_member's_sign": {"agree": 7, "disagree": 0}, "on_each_pair's_order": {"agree": 21, "disagree": 0}, "mean_difference": -0.633, "mean_absolute_difference_as_percent_of_the_mean_size": 5.2, "mean_absolute_difference_in_changes_between_members_as_percent_of_their_mean_size": 4.0}, "PBEsol against r²SCAN+rVV10": {"on_each_member's_sign": {"agree": 7, "disagree": 0}, "on_each_pair's_order": {"agree": 21, "disagree": 0}, "mean_difference": 2.32, "mean_absolute_difference_as_percent_of_the_mean_size": 19.2, "mean_absolute_difference_in_changes_between_members_as_percent_of_their_mean_size": 20.5}, "LDA against r²SCAN+rVV10": {"on_each_member's_sign": {"agree": 7, "disagree": 0}, "on_each_pair's_order": {"agree": 20, "disagree": 0, "too_close_to_tell": 1}, "mean_difference": 2.5, "mean_absolute_difference_as_percent_of_the_mean_size": 20.6, "mean_absolute_difference_in_changes_between_members_as_percent_of_their_mean_size": 21.1}}}, {"quantity": "the wurtzite phase's thickness coupling kt², in %", "methods_and_checks": ["DFT, for one domain at 0 K, from structures that the learned potential PET-MAD proposed. Each functional has its own relaxations. Against measurements, the coupling of stress-free cells in r²SCAN+rVV10 had errors of −4 to +94% (7 values) in AlN and its alloys."], "members": [{"member": "-3%", "r²SCAN+rVV10": 4.9, "r²SCAN": 3.6, "PBEsol": 5.7, "LDA": 7.6}, {"member": "-2%", "r²SCAN+rVV10": 8.4, "r²SCAN": 7.1, "PBEsol": 10.0, "LDA": 12.0}, {"member": "-1%", "r²SCAN+rVV10": 12.5, "r²SCAN": 11.1, "PBEsol": 14.6, "LDA": 16.7}, {"member": "0%", "r²SCAN+rVV10": 17.2, "r²SCAN": 15.7, "PBEsol": 20.1, "LDA": 22.1}, {"member": "1%", "r²SCAN+rVV10": 20.1, "r²SCAN": 18.4, "PBEsol": 23.6, "LDA": 25.5}, {"member": "2%", "r²SCAN+rVV10": 23.9, "r²SCAN": 22.3, "PBEsol": 26.9, "LDA": 27.2}, {"member": "3%", "r²SCAN+rVV10": 26.6, "r²SCAN": 25.9, "PBEsol": 26.9, "LDA": 26.3}], "agreement": {"margin": 0.15, "all methods": {"on_each_member's_sign": {"agree": 7, "disagree": 0}, "on_each_pair's_order": {"agree": 20, "disagree": 1}}, "r²SCAN against r²SCAN+rVV10": {"on_each_member's_sign": {"agree": 7, "disagree": 0}, "on_each_pair's_order": {"agree": 21, "disagree": 0}, "mean_difference": -1.36, "mean_absolute_difference_as_percent_of_the_mean_size": 8.4, "mean_absolute_difference_in_changes_between_members_as_percent_of_their_mean_size": 3.7}, "PBEsol against r²SCAN+rVV10": {"on_each_member's_sign": {"agree": 7, "disagree": 0}, "on_each_pair's_order": {"agree": 20, "disagree": 0, "too_close_to_tell": 1}, "mean_difference": 2.03, "mean_absolute_difference_as_percent_of_the_mean_size": 12.5, "mean_absolute_difference_in_changes_between_members_as_percent_of_their_mean_size": 14.8}, "LDA against r²SCAN+rVV10": {"on_each_member's_sign": {"agree": 7, "disagree": 0}, "on_each_pair's_order": {"agree": 20, "disagree": 1}, "mean_difference": 3.4, "mean_absolute_difference_as_percent_of_the_mean_size": 21.5, "mean_absolute_difference_in_changes_between_members_as_percent_of_their_mean_size": 21.6}}}, {"quantity": "the wurtzite phase's C33, in GPa", "methods_and_checks": ["DFT, for one domain at 0 K, from structures that the learned potential PET-MAD proposed. Each functional has its own relaxations. Against measurements, the stiffness of stress-free cells in r²SCAN+rVV10 had errors of −16 to +14% (19 values) in AlN and its alloys."], "members": [{"member": "-3%", "r²SCAN+rVV10": 264.0, "r²SCAN": 260.0, "PBEsol": 245.0, "LDA": 257.0}, {"member": "-2%", "r²SCAN+rVV10": 248.0, "r²SCAN": 247.0, "PBEsol": 225.0, "LDA": 232.0}, {"member": "-1%", "r²SCAN+rVV10": 227.0, "r²SCAN": 228.0, "PBEsol": 205.0, "LDA": 210.0}, {"member": "0%", "r²SCAN+rVV10": 205.0, "r²SCAN": 207.0, "PBEsol": 183.0, "LDA": 187.0}, {"member": "1%", "r²SCAN+rVV10": 185.0, "r²SCAN": 187.0, "PBEsol": 162.0, "LDA": 167.0}, {"member": "2%", "r²SCAN+rVV10": 171.0, "r²SCAN": 172.0, "PBEsol": 152.0, "LDA": 160.0}, {"member": "3%", "r²SCAN+rVV10": 161.0, "r²SCAN": 159.0, "PBEsol": 149.0, "LDA": 158.0}], "agreement": {"margin": 1.5, "all methods": {"on_each_member's_sign": {"agree": 7, "disagree": 0}, "on_each_pair's_order": {"agree": 21, "disagree": 0}}, "r²SCAN against r²SCAN+rVV10": {"on_each_member's_sign": {"agree": 7, "disagree": 0}, "on_each_pair's_order": {"agree": 21, "disagree": 0}, "mean_difference": -0.143, "mean_absolute_difference_as_percent_of_the_mean_size": 0.9, "mean_absolute_difference_in_changes_between_members_as_percent_of_their_mean_size": 5.5}, "PBEsol against r²SCAN+rVV10": {"on_each_member's_sign": {"agree": 7, "disagree": 0}, "on_each_pair's_order": {"agree": 21, "disagree": 0}, "mean_difference": -20.0, "mean_absolute_difference_as_percent_of_the_mean_size": 9.6, "mean_absolute_difference_in_changes_between_members_as_percent_of_their_mean_size": 8.7}, "LDA against r²SCAN+rVV10": {"on_each_member's_sign": {"agree": 7, "disagree": 0}, "on_each_pair's_order": {"agree": 21, "disagree": 0}, "mean_difference": -12.9, "mean_absolute_difference_as_percent_of_the_mean_size": 6.2, "mean_absolute_difference_in_changes_between_members_as_percent_of_their_mean_size": 14.5}}}]}